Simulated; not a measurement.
{"formula": "CsSc(SeO3)2", "space_group": "Pnma", "property": "relaxed structure and ground state", "method": {"name": "BEEF-vdW", "program": "VASP 6.6.1", "in_general": "The crystal is relaxed with density functional theory in VASP, a plane-wave PAW code, using BEEF-vdW, a nonlocal van der Waals functional that was trained on molecules, solids and surfaces, with spin. DFT starts from a learned potential's guess (PET-MAD or PET-OMat) where that lies near the starting structure, and from the starting structure too where the guess goes far. A few collinear magnetic orders are tried wherever a moment survives, and the relaxation keeps the starting symmetry unless such an order lowers it. All this is at 0 K, for perfectly ordered crystals, without zero-point energy, spin–orbit coupling or a Hubbard U. VASP gives the energies, forces and stresses, and our own optimiser moves the atoms and the cell, with the stress corrected for the finite cutoff."}, "values": {"volume_Å3_per_atom": 18.6, "density_g_per_cm3": 3.86, "formation_energy_eV_per_atom": -1.761, "band_gap_eV": 4.19, "least_direct_gap_eV": 4.19, "magnetic_order": "none"}, "structure": {"cell": {"a": 18.035, "b": 5.713, "c": 7.22}, "sites": [["Cs", "4c", 0.1025, 0.25, 0.1226], ["Sc", "4c", 0.3697, 0.25, 0.1367], ["Se", "4c", 0.0324, 0.25, 0.6058], ["Se", "4c", 0.2494, 0.25, 0.5671], ["O", "4c", 0.3129, 0.25, 0.3887], ["O", "4c", 0.4366, 0.25, 0.8827], ["O", "8d", 0.0549, 0.0133, 0.7453], ["O", "8d", 0.1942, 0.0152, 0.508]], "relaxed_in": "BEEF-vdW", "starting_structure": "a measured one from the Crystallography Open Database", "before_relaxation": {"space_group": "Pnma", "cell": {"a": 17.48, "b": 5.604, "c": 6.992}, "sites": [["Cs", "4c", 0.1062, 0.25, 0.1306], ["Sc", "4c", 0.3698, 0.25, 0.1471], ["Se", "4c", 0.0311, 0.25, 0.6101], ["Se", "4c", 0.2518, 0.25, 0.5848], ["O", "4c", 0.3151, 0.25, 0.407], ["O", "4c", 0.4344, 0.25, 0.8851], ["O", "8d", 0.0524, 0.0128, 0.7529], ["O", "8d", 0.1965, 0.0184, 0.5241]]}}, "measured": ["Measured at 298 K: a = 17.480 Å, b = 5.604 Å and c = 6.992 Å (Song and Ok, Inorganic Chemistry, 2015; COD 4342921). The relaxed volume is 8.6% larger. In the measured cell, the relaxed fractional coordinates put every atom within 0.14 Å of its measured place."], "notes_on_the_results": {"notes": ["Relaxed CsSc(SeO₃)₂: space group Pnma, 40 atoms in the primitive cell, 18.60 Å³ per atom, 3.86 g/cm³", "Neighbours: Cs has 10 O at 3.16 to 3.65 Å and 1 Se at 3.71 Å [3 more Se at 3.93 to 3.94 Å]. Sc has 6 O at 2.09 to 2.19 Å [ScO₆ octahedron, angles 86 to 97°]. Se1 has 3 O at 1.73 Å and 1 Cs at 3.71 Å. Se2 has 3 O at 1.72 Å [SeO₃ trigonal pyramid]. O1 and O2 have 1 Se at 1.72 to 1.73 Å, 1 Sc at 2.09 to 2.19 Å (Se–O–Sc 121 to 168°) and 2 Cs at 3.49 to 3.65 Å. O3 has 1 Se at 1.73 Å, 1 Sc at 2.17 Å (Se–O–Sc 118°) and 2 Cs at 3.16 and 3.35 Å. O4 has 1 Se at 1.72 Å, 1 Sc at 2.12 Å (Se–O–Sc 140°) and 1 Cs at 3.50 Å.", "Formation energy: −1.761 eV per atom, from bcc Cs (space group Im-3m), hcp Sc (space group P6_3/mmc, ferromagnetic in BEEF-vdW, unlike the real metal), trigonal Se (space group P3_121) and O₂ molecules.", "Magnetism: no moments survive from a start with parallel spins.", "Band gap (BEEF-vdW): 4.19 eV, direct, at Γ. The conduction bands are as low at a point near k = (0, 0, 0.21), to within 0.01 eV. Here k is in the reciprocal axes of the conventional cell."]}, "run_times": {"this_calculation": ["The learned potential PET-MAD, first guess at the structure, which DFT may not use (40 atoms): 14 s on 4 vCPUs (AMD EPYC).", "VASP, BEEF-vdW single point, 2 runs (40 atoms): 4.3 min (8 k-points, spin-polarised, light settings) and 8.5 min (32 k-points) on 32 vCPUs (AMD EPYC).", "The learned potential PET-OMat, finite-difference Hessian to precondition DFT's relaxation (40 atoms): 13 s on 4 vCPUs (AMD EPYC).", "VASP, BEEF-vdW relaxation (40 atoms, 8 k-points, 4 steps): 12 min on 32 vCPUs (AMD EPYC).", "VASP, BEEF-vdW single point with band energies (40 atoms, 12 k-points, bands at 85 k-points): 23 min on 32 vCPUs (Intel Xeon).", "Together these used 26 vCPU-hours."]}}